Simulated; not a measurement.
{"title": "Ligand's swap with surface hydrogen, on Si(100)-(2×1), with one H on each dimer atom: MgCp₂ swaps Cp for the hydrogen of Si–H", "sort": "ligand's swap with surface hydrogen", "process": "Steps of this sort occur in area-selective deposition. These molecules and this surface are one of many combinations that were calculated for comparison, and need not be a working process.", "equation": "Si–H* + MgCp₂ → Si–C₅H₅* + MgH(C₅H₅)", "notation": "A star marks what is bound to the surface. Cp is cyclopentadienyl.", "surface": "Si(100)-(2×1), with one H on each dimer atom", "molecules": ["MgCp₂, bis(cyclopentadienyl)magnesium"], "series": [{"series": "on several surfaces: MgCp₂ swaps Cp for the hydrogen of X–H", "what_changes": "the surface", "here": "Si(100)-(2×1), with one H on each dimer atom"}, {"series": "on Si(100)-(2×1), with one H on each dimer atom: M(C₅H₅)₂ swaps Cp for the hydrogen of Si–H", "what_changes": "the central atom M", "here": "Mg"}], "method": {"slab": "The slab was cut from the bulk crystal, with 7 atomic layers and an H-capped back. The lowest 2 layers and their H are held. The cell has r²SCAN+rVV10's own lattice constants. This is the flat monohydride, whereas a wafer that was last cleaned in HF is rougher and richer in H. For this record DFT relaxed all but the 32 held atoms of the slab's 80 (Si₅₆H₂₄), in a periodic cell of 10.87 by 10.87 Å at 90° (1.18 nm²) that is 30 Å high. Any DFT that went into making the slab beforehand, as for its lattice constants, was done in our DFT code, another plane-wave PAW code.", "dft": "Plane-wave PAW DFT in VASP 6.6.1, with a cutoff of 500 eV, a 2×2 mesh of k-points shifted from Γ by 0.5 and 0.5 of a step, Gaussian smearing of 0.01 eV and a dipole correction. Each gas is one molecule in a box, at the same cutoff. The PAW datasets are VASP's C_GW_new, H_GW, Mg and Si, whose projectors are applied in real space on slabs. Structures were converged on r²SCAN+rVV10's own forces, to 0.03 eV/Å unless a doubt says otherwise, by our optimiser, in which a learned potential only chooses the next point. Each energy is then a single point from a fresh start, with its total moment held at a whole number. Where a closed shell on a slab had orbitals that polarise easily, or a narrow gap, a start with opposed moments was tried too, and a triplet if that won, if the gap was narrow or, in r²SCAN+rVV10, if one atom had filled and empty levels close together. A molecule with a small gap was tried at other total moments. Other methods began from r²SCAN+rVV10's moments, and on a slab kept an open shell's total. The lowest state is given, and that search can miss a lower one. The values in HSE06-D3(BJ), rev-vdW-DF2 and RPBE are such single points on r²SCAN+rVV10's structures, and not those methods' own minima or saddles. RPBE has no dispersion term, so can put a state that dispersion binds, as it does a large adsorbed molecule, far too high. Short launches in RPBE start each run, seed its spins, and print the charges of r²SCAN+rVV10's orbitals, which they then hold still. Their energies and forces, of which VASP can warn, aren't used.", "search": "Paths were searched with the potential PET-MAD (PET-MAD-S 1.6, learned from r²SCAN without spin), with D3(BJ) added. From 2 choices of reacting atoms it relaxed 224 poses with the bonds half made, tried to climb from 35 of them to saddles, and drove the bonds from 20 other starts, and found 30 paths, repeats included. A second learned potential made 165 further searches for saddles and relaxed 200 poses of the adsorbed gas. 5 of the lowest paths were then tried in DFT. The record gives one that runs downhill from the gas if there is one, and otherwise the lowest, preferring those without side reactions. Each saddle has a negative curvature in DFT, and was followed down on both sides. A lower path, or another reaction altogether, may exist. Any barrier between the gas and the path's start wasn't searched for in DFT.", "clusters": "A value “on a cluster” is the slab's in HSE06-D3(BJ), plus the named method's less HSE06-D3(BJ)'s on C10H20MgSi4, which is cut from each structure around the reacting atoms, with H on its 8 cut bonds. A gas is its own cluster. Those runs are PySCF's, all-electron and scalar-relativistic (X2C), with density fitting and no counterpoise correction. The functionals are in x2c-TZVPPall with added diffuse functions, and the VV10 and rVV10 terms are evaluated on densities that were converged without them. Whatever the cluster leaves out, such as most of a molecule's binding by dispersion, stays the hybrid's. As a test of the cut, the change from r²SCAN+rVV10 to HSE06-D3(BJ) in the barrier differs by 0.04 eV between cluster and slab, or 3% of that value. In six other cases, ωB97M-V's values on a cluster lay a mean 0.07 eV (6%) from its values on the whole slab in our DFT code, mostly binding more, and 0.19 eV (25%) for one adsorption.", "zero_point_terms": "They are harmonic, from the vibrations of 13 atoms at and around the reacting bonds, with all the others held. Each is for r²SCAN+rVV10's own states, and needn't suit a method whose value is between others. None is given for a value whose free molecule isn't wholly among those atoms. DFT's are from central differences of 0.03 Å, which soften the turning of an X–H, so that a free H₂'s or HF's reads up to about 200i cm⁻¹. "}, "known_errors": ["This sort of step hasn't been checked against measurements. Where 17 of our saddles' energies from the gas were set against experiments, mostly for small molecules on silicon and metals, r²SCAN+rVV10 was off by 0.38 eV on average (70% of their mean size), and too low in 16. On the same structures the error was 0.30 eV (55%) in rev-vdW-DF2, 0.28 eV (51%) in RPBE. These checks, and any counts of repeated searches, are from calculations in our DFT code, another code. On our DFT code's structures for 81 cases, VASP's barriers and energies differed from that code's by a mean 0.016 eV in r²SCAN+rVV10 (1.4% of their mean size), by 0.009 eV or less in HSE06-D3(BJ) and RPBE (under 1%), and by 0.031 eV in rev-vdW-DF2 (3%). In the 38 quickest of 64 cases that were repeated whole, r²SCAN+rVV10's values differed by a median 0.013 eV (1%). But three of those searches ended with another path or site, and had values up to fourfold, or 1.5 eV, apart.", "In 97 random steps of this kind, searched with one potential, a second search with twice the tries found a path more than 0.1 eV lower, or one with no barrier, in 16, where barriers averaged 0.9 eV. Three slower ones hadn't ended, and neither search can find a mechanism that wasn't among its routes.", "In our DFT code, a finer k-mesh moved barriers and reaction energies by under 0.01 eV on average (under 1%), and by 0.17 eV at most.", "Energies are electronic ones, extrapolated to no smearing, with no zero-point, thermal or entropy terms and no spin–orbit coupling. They hold for this slab and coverage, and the slab's size wasn't varied for this case."], "reacting_bonds": {"site_and_mechanism": "at a SiH bonded to three Si", "bonds_to_form": ["Si55–C82", "Mg81–H79"], "bonds_to_break": ["Si55–H79"], "bonds_free_to_break_or_stay": ["Mg81–C82"]}, "outcome": "One saddle was found on the path. The path's largest rise is from the adsorbed complex to the products apart.", "values": [{"quantity": "barrier", "definition": "The energy of the saddle less that of the adsorbed complex. The path itself starts 0.04 eV above the latter, and no barrier between those two was calculated.", "eV": {"r²SCAN+rVV10": 1.65, "HSE06-D3(BJ)": 1.57, "rev-vdW-DF2": 1.47, "RPBE": 1.9, "ωB97M-V on a cluster": 1.6}, "agreement": "The slab's 3 methods with dispersion span 0.18 eV, or 11% of r²SCAN+rVV10's value.", "zero_point_term_to_add_eV": {"r²SCAN+rVV10": -0.08}}, {"quantity": "saddle's energy from the gas", "definition": "The energy of the saddle less that of the reactants apart. It's negative where the saddle lies below the gas's level.", "eV": {"r²SCAN+rVV10": 1.14, "HSE06-D3(BJ)": 0.95, "rev-vdW-DF2": 0.96, "RPBE": 2.24, "ωB97M-V on a cluster": 1.02}, "agreement": "The slab's 3 methods with dispersion agree on the sign, and span 0.19 eV, or 17% of r²SCAN+rVV10's value. RPBE, without dispersion, has the same sign as r²SCAN+rVV10."}, {"quantity": "reverse barrier", "definition": "The energy of the saddle less that of the path's end.", "eV": {"r²SCAN+rVV10": 0.23, "HSE06-D3(BJ)": 0.26, "rev-vdW-DF2": 0.22, "RPBE": 0.23, "ωB97M-V on a cluster": 0.36}, "agreement": "The slab's 3 methods with dispersion span 0.04 eV, or 17% of r²SCAN+rVV10's value.", "zero_point_term_to_add_eV": {"r²SCAN+rVV10": 0.0}}, {"quantity": "largest rise", "definition": "Each method's own largest rise from one state to a later one, between the reactants and the products, among the states that it calculated. In r²SCAN+rVV10 it's from the adsorbed complex to the products apart.", "eV": {"r²SCAN+rVV10": 1.75, "HSE06-D3(BJ)": 1.66, "rev-vdW-DF2": 1.49, "RPBE": 2.24, "ωB97M-V on a cluster": 1.63}, "agreement": "The slab's 3 methods with dispersion span 0.26 eV, or 15% of r²SCAN+rVV10's value."}, {"quantity": "adsorption energy", "definition": "The energy of the adsorbed complex less that of the reactants apart. It's negative where the gas binds, before it reacts. Only places near the reacting sites were searched.", "eV": {"r²SCAN+rVV10": -0.5, "HSE06-D3(BJ)": -0.61, "rev-vdW-DF2": -0.51, "RPBE": 0.34, "ωB97M-V on a cluster": -0.58}, "agreement": "The slab's 3 methods with dispersion agree on the sign, and span 0.11 eV, or 22% of r²SCAN+rVV10's value. RPBE, without dispersion, has the opposite sign to r²SCAN+rVV10."}, {"quantity": "reaction energy", "definition": "The energy of the products apart less that of the reactants apart. It's negative where the step releases energy. The surface after was relaxed from this path's end, and may not be in its lowest form.", "eV": {"r²SCAN+rVV10": 1.24, "HSE06-D3(BJ)": 1.05, "rev-vdW-DF2": 0.98, "RPBE": 1.54, "ωB97M-V on a cluster": 1.04}, "agreement": "The slab's 3 methods with dispersion agree on the sign, and span 0.26 eV, or 21% of r²SCAN+rVV10's value. RPBE, without dispersion, has the same sign as r²SCAN+rVV10."}, {"quantity": "reaction energy before anything leaves", "definition": "The energy of the path's end less that of the reactants apart.", "eV": {"r²SCAN+rVV10": 0.91, "HSE06-D3(BJ)": 0.69, "rev-vdW-DF2": 0.74, "RPBE": 2.0, "ωB97M-V on a cluster": 0.66}, "agreement": "The slab's 3 methods with dispersion agree on the sign, and span 0.22 eV, or 24% of r²SCAN+rVV10's value. RPBE, without dispersion, has the same sign as r²SCAN+rVV10."}, {"quantity": "desorption energy of what leaves", "definition": "The energy of the products apart less that of the path's end. It includes the surface's relaxation afterwards, and no barrier to it was searched for.", "eV": {"r²SCAN+rVV10": 0.33, "HSE06-D3(BJ)": 0.36, "rev-vdW-DF2": 0.25, "RPBE": -0.46, "ωB97M-V on a cluster": 0.39}, "agreement": "The slab's 3 methods with dispersion agree on the sign, and span 0.11 eV, or 33% of r²SCAN+rVV10's value. RPBE, without dispersion, has the opposite sign to r²SCAN+rVV10."}], "rate_constants": {"about": "log₁₀ of rates in s⁻¹ over one saddle at one site, by harmonic transition-state theory. Each takes its method's energies, and r²SCAN+rVV10's quantum vibrations of the atoms that the zero-point terms cover, with those under 50 cm⁻¹ raised to that. The spread is that of the methods with dispersion. It isn't the whole error, since tunnelling, other paths, anharmonic motion and the other atoms' entropy are left out. None is given where a barrier is too low for the theory, or from a molecule that the method binds by under 3kT. They haven't been checked against measurements, and aren't rates of growth or etching.", "tables": [{"of": "From the adsorbed complex over the saddle. The molecule can desorb instead, so this doesn't rank gases by how readily they react.", "rates": [{"celsius": 100, "log10_per_second": {"r²SCAN+rVV10": -8.5, "HSE06-D3(BJ)": -7.4, "rev-vdW-DF2": -6.0, "RPBE": null, "ωB97M-V on a cluster": -7.8}, "spread_in_decades": 2.5}, {"celsius": 200, "log10_per_second": {"r²SCAN+rVV10": -4.0, "HSE06-D3(BJ)": -3.1, "rev-vdW-DF2": -2.0, "RPBE": null, "ωB97M-V on a cluster": -3.5}, "spread_in_decades": 2.0}, {"celsius": 300, "log10_per_second": {"r²SCAN+rVV10": -1.0, "HSE06-D3(BJ)": -0.3, "rev-vdW-DF2": 0.6, "RPBE": null, "ωB97M-V on a cluster": -0.6}, "spread_in_decades": 1.6}, {"celsius": 400, "log10_per_second": {"r²SCAN+rVV10": 1.0, "HSE06-D3(BJ)": 1.6, "rev-vdW-DF2": 2.4, "RPBE": null, "ωB97M-V on a cluster": 1.4}, "spread_in_decades": 1.4}]}, {"of": "Backwards from the path's end over the saddle. The molecule can desorb instead, so this doesn't rank gases by how readily they react.", "rates": [{"celsius": 100, "log10_per_second": {"r²SCAN+rVV10": 9.4, "HSE06-D3(BJ)": 9.0, "rev-vdW-DF2": 9.5, "RPBE": null, "ωB97M-V on a cluster": 7.6}, "spread_in_decades": 1.9}, {"celsius": 200, "log10_per_second": {"r²SCAN+rVV10": 10.0, "HSE06-D3(BJ)": 9.7, "rev-vdW-DF2": 10.1, "RPBE": null, "ωB97M-V on a cluster": 8.7}, "spread_in_decades": 1.4}, {"celsius": 300, "log10_per_second": {"r²SCAN+rVV10": 10.5, "HSE06-D3(BJ)": 10.2, "rev-vdW-DF2": 10.6, "RPBE": null, "ωB97M-V on a cluster": 9.3}, "spread_in_decades": 1.3}, {"celsius": 400, "log10_per_second": {"r²SCAN+rVV10": 10.8, "HSE06-D3(BJ)": 10.6, "rev-vdW-DF2": 10.9, "RPBE": null, "ωB97M-V on a cluster": 9.8}, "spread_in_decades": 1.1}]}]}, "notes": ["Where two minima follow each other on the path, the saddle between them wasn't located. They can differ in conformation or in bonding.", "A separate search over sites and conformers found no product of this equation alone that lies more than 0.05 eV below this path's.", "HSE06-D3(BJ)'s exact exchange is on VASP's coarser grid (PRECFOCK = Fast). "], "states": {"about": "All of these are r²SCAN+rVV10's, unless a key names another method. An atom's number is its place in the cell, and a bonded neighbour is any atom within about 1.3 times the sum of the covalent radii, which at a saddle can be a mere contact. Energies count from the surface before the step, with any arriving gas far away. An imaginary wavenumber is from DFT's curvature along a direction that the optimiser's model gave, so its size is roughly a lower limit. Stiff vibrations are the harmonic ones above 1300 cm⁻¹, of the atoms around the reacting bonds alone. A slab's gap and edges are those of the whole thin slab at its k-points, surface states and underside included, so they aren't the material's own. Those points omit Γ, so they can overstate even the slab's gap, and serve only to compare states. Where a molecule has no bound empty level, its LUMO is a state of its box. The dipole is the whole cell's, and is positive where its positive end is on top. Bader's charges are left out where their basins were doubtful, and on a slab with covalent bonds between like atoms, where their signs can mislead. Hirshfeld's are on another scale, and are usually several times smaller. ", "in_order": [{"state": "the surface before the step", "is": "a minimum", "lengths_Å": {"Si55–H79": 1.49}, "stiff_vibrations_per_cm": [2152, 2159], "bonded_neighbours_Å": {"Si55": "H79 1.49, Si47 2.35, Si42 2.36, Si54 2.41", "H79": "Si55 1.49"}, "hirshfeld_charges_e": {"Si55": 0.07, "H79": -0.07}, "gap_eV": {"r²SCAN+rVV10": 1.69, "HSE06-D3(BJ)": 2.12}, "band_edges_from_the_vacuum_eV": {"r²SCAN+rVV10": {"highest_filled": -5.26, "lowest_empty": -3.56}, "HSE06-D3(BJ)": {"highest_filled": -5.5, "lowest_empty": -3.38}}, "dipole_e_Å": 0.04}, {"state": "the arriving gas", "is": "a molecule of MgC₁₀H₁₀", "lengths_Å": {"Mg81–C82": 2.32}, "stiff_vibrations_per_cm": [1391, 1402, 3196, 3207, 3218], "bonded_neighbours_Å": {"Mg81": "10 C at 2.32 to 2.32", "C82": "H87 1.08, C83 1.42, C86 1.42, Mg81 2.32"}, "hirshfeld_charges_e": {"Mg81": 0.47, "C82": -0.1}, "homo_lumo_gap_eV": {"r²SCAN+rVV10": 5.28, "HSE06-D3(BJ)": 5.42}}, {"state": "the adsorbed complex", "is": "a minimum off the path, the lowest that was found with the gas whole, which may lie at another site", "energy_eV": -0.5, "lengths_Å": {"Mg81–C82": 2.32, "Mg81–H76": 3.29, "Mg81–H79": 3.3}, "stiff_vibrations_per_cm": [1385, 1398, 2153, 2160, 3184, 3201, 3208], "bonded_neighbours_Å": {"H76": "Si52 1.49", "H79": "Si55 1.49", "Mg81": "10 C at 2.32 to 2.33", "C82": "H87 1.08, C83 1.42, C86 1.42, Mg81 2.32"}, "hirshfeld_charges_e": {"H76": -0.07, "H79": -0.07, "Mg81": 0.46, "C82": -0.09}, "gap_eV": {"r²SCAN+rVV10": 1.69, "HSE06-D3(BJ)": 2.12}, "dipole_e_Å": 0.13}, {"state": "the path's start", "is": "a minimum", "energy_eV": -0.46, "lengths_Å": {"Si55–C82": 4.12, "Mg81–H79": 3.41, "Si55–H79": 1.49, "Mg81–C82": 2.32}}, {"state": "intermediate 1", "is": "a minimum", "energy_eV": -0.32, "lengths_Å": {"Si55–C82": 4.03, "Mg81–H79": 3.21, "Si55–H79": 1.49, "Mg81–C82": 2.33}}, {"state": "the saddle", "is": "a saddle", "energy_eV": 1.14, "lengths_Å": {"Si55–C82": 2.0, "Mg81–H79": 1.81, "Si55–H79": 2.11, "Mg81–C82": 3.21}, "angles_deg": {"H79–Si55–C82": 79, "Mg81–C82–Si55": 86, "Si55–H79–Mg81": 138, "C82–Mg81–H79": 54}, "stiff_vibrations_per_cm": [1369, 2118, 3009, 3210, 3214], "bonded_neighbours_Å": {"Si55": "C82 2.00, Si42 2.38, Si47 2.38, Si54 2.48", "H79": "Mg81 1.81", "Mg81": "H79 1.81, C95 2.32, C96 2.33, C94 2.37, C92 2.38, C93 2.41, C85 2.47, C84 2.55", "C82": "H87 1.10, C86 1.47, C83 1.48, Si55 2.00"}, "hirshfeld_charges_e": {"Si55": 0.12, "H79": -0.18, "Mg81": 0.43, "C82": -0.1}, "gap_eV": {"r²SCAN+rVV10": 1.64, "HSE06-D3(BJ)": 2.07}, "dipole_e_Å": 0.38, "other_bonds_since_the_reactants": "Mg81–C83 and Mg81–C86 parted"}, {"state": "the path's end", "is": "a minimum", "energy_eV": 0.91, "lengths_Å": {"Si55–C82": 1.93, "Mg81–H79": 1.75, "Si55–H79": 3.33, "Mg81–C82": 3.57}, "stiff_vibrations_per_cm": [1367, 1428, 2128, 2921, 3197, 3206], "bonded_neighbours_Å": {"Si55": "C82 1.93, Si42 2.35, Si47 2.36, Si54 2.41", "H79": "Mg81 1.75", "Mg81": "H79 1.75, C95 2.36, C96 2.37, C94 2.38, C92 2.38, C93 2.40, C85 2.58, C84 2.70", "C82": "H87 1.11, C86 1.48, C83 1.48, Si55 1.93"}, "hirshfeld_charges_e": {"Si55": 0.12, "H79": -0.22, "Mg81": 0.41, "C82": -0.1}, "gap_eV": {"r²SCAN+rVV10": 1.68, "HSE06-D3(BJ)": 2.11}, "dipole_e_Å": 0.22, "other_bonds_since_the_reactants": "Mg81–C83 and Mg81–C86 parted"}, {"state": "the surface after the step", "is": "a minimum", "lengths_Å": {"Si55–C82": 1.93}, "stiff_vibrations_per_cm": [1304, 1365, 2141, 3042, 3196, 3201], "bonded_neighbours_Å": {"Si55": "C82 1.93, Si47 2.36, Si42 2.36, Si54 2.40", "C82": "H87 1.10, C86 1.48, C83 1.48, Si55 1.93"}, "hirshfeld_charges_e": {"Si55": 0.12, "C82": -0.11}, "gap_eV": {"r²SCAN+rVV10": 1.69, "HSE06-D3(BJ)": 2.12}, "band_edges_from_the_vacuum_eV": {"r²SCAN+rVV10": {"highest_filled": -5.18, "lowest_empty": -3.49}, "HSE06-D3(BJ)": {"highest_filled": -5.42, "lowest_empty": -3.3}}, "dipole_e_Å": 0.09}, {"state": "the leaving gas", "is": "a molecule of MgC₅H₆", "lengths_Å": {"Mg81–H79": 1.7}, "stiff_vibrations_per_cm": [1629], "bonded_neighbours_Å": {"H79": "Mg81 1.70", "Mg81": "H79 1.70, C92 2.30, C96 2.31, C93 2.31, C95 2.31, C94 2.31"}, "hirshfeld_charges_e": {"H79": -0.26, "Mg81": 0.46}, "homo_lumo_gap_eV": {"r²SCAN+rVV10": 5.91, "HSE06-D3(BJ)": 6.1}}]}, "structures": {"about": "Positions in Å of the reacting groups and the atoms that hold them, with the vacuum along +z. The slab is periodic in its plane, so two bonded atoms may be printed a cell apart. The minima and saddles are r²SCAN+rVV10's.", "the path's start": "Si42 6.87 9.44 13.71; Si47 9.59 12.15 13.73; Si54 10.36 8.65 14.93; Si55 8.66 10.35 14.94; H79 8.28 10.71 16.34; Mg81 9.47 12.41 19.04; C82 11.00 10.84 18.30; C83 10.11 10.19 19.19; C84 10.27 10.77 20.47; C85 11.27 11.78 20.37; C86 11.71 11.82 19.02; H87 11.12 10.60 17.25; H88 9.43 9.38 18.94; H89 9.74 10.49 21.37; H90 11.62 12.41 21.18; H91 12.48 12.48 18.62; C92 8.41 14.39 19.64; C93 8.88 14.54 18.32; C94 8.20 13.60 17.50; C95 7.30 12.87 18.33; C96 7.43 13.36 19.65; H97 8.73 14.97 20.50; H98 9.63 15.24 17.98; H99 8.33 13.46 16.43; H100 6.63 12.08 18.00; H101 6.88 13.02 20.51", "the saddle": "Si42 6.91 9.44 13.78; Si47 9.55 12.14 13.75; Si54 10.34 8.66 14.88; Si55 8.62 10.42 15.12; H79 6.83 11.02 16.05; Mg81 6.16 11.12 17.73; C82 9.26 10.86 16.96; C83 8.87 9.84 17.94; C84 8.26 10.44 19.00; C85 8.27 11.89 18.77; C86 8.85 12.14 17.57; H87 10.34 10.85 16.73; H88 9.05 8.77 17.82; H89 7.88 9.95 19.88; H90 7.90 12.63 19.47; H91 9.01 13.11 17.12; C92 4.84 10.04 19.38; C93 5.31 11.23 19.98; C94 4.79 12.32 19.25; C95 3.99 11.81 18.20; C96 4.02 10.39 18.28; H97 5.05 9.03 19.71; H98 5.95 11.29 20.85; H99 4.96 13.37 19.46; H100 3.44 12.40 17.48; H101 3.50 9.70 17.63", "the path's end": "Si42 6.85 9.46 13.81; Si47 9.59 12.14 13.68; Si54 10.37 8.65 14.89; Si55 8.69 10.38 14.95; H79 5.59 10.84 16.08; Mg81 5.30 11.38 17.72; C82 8.72 10.96 16.79; C83 8.30 10.06 17.89; C84 7.68 10.80 18.85; C85 7.64 12.19 18.43; C86 8.22 12.29 17.20; H87 9.83 11.04 16.86; H88 8.51 9.00 17.92; H89 7.32 10.42 19.80; H90 7.27 13.02 19.02; H91 8.37 13.20 16.63; C92 4.22 10.68 19.73; C93 4.86 11.91 20.02; C94 4.26 12.92 19.21; C95 3.24 12.31 18.44; C96 3.22 10.93 18.76; H97 4.44 9.73 20.19; H98 5.65 12.07 20.73; H99 4.51 13.97 19.21; H100 2.59 12.81 17.74; H101 2.55 10.18 18.35"}, "run_times": ["search for the step's paths with the learned potential PET-MAD and D3(BJ) (101 atoms): 4,701 s on 16 vCPUs (AMD EPYC).", "first guesses at the step's saddles with the learned potential PET-MAD and D3(BJ) (101 atoms): 486 s on 16 vCPUs (AMD EPYC).", "searches for saddles and their ends with a learned potential, and not DFT, 3 runs (101 atoms): 12 to 221 s each on one shared H100.", "relaxations with a learned potential, and not DFT, 2 runs (89 to 101 atoms): 20 to 35 s each on one shared H100.", "checks of the proposed structures with the learned potential PET-MAD and D3(BJ), 2 runs (101 atoms): 49 to 165 s each on 8 vCPUs (AMD EPYC).", "search for the lowest product with the learned potential PET-MAD and D3(BJ) (101 atoms): 392 s on 16 vCPUs (AMD EPYC).", "single points of a molecule or a capped cluster in HSE06-D3(BJ), ωB97M-V, r²SCAN+rVV10, in a triple-zeta basis, in PySCF, 3 runs (12 to 23 atoms): 55 to 209 s each on 8 vCPUs (AMD EPYC).", "single points of a molecule or a capped cluster in HSE06-D3(BJ), ωB97M-V, r²SCAN+rVV10, in a triple-zeta basis, in PySCF, 4 runs (21 to 35 atoms): 208 to 576 s each on 16 vCPUs (AMD EPYC)."]}